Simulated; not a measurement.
{"formula": "HfTaN3", "space_group": "Pnma", "property": "electric field gradients and quadrupole couplings", "method": {"name": "r²SCAN", "program": "dft", "known_error": "In our tests on 74 crystals, 83 quadrupole couplings of various elements lay typically 10% from the measured ones, and within 25% four times in five, though small ones can be far off."}, "notes": ["The gradients are for atoms at rest. Vzz is the tensor's principal value of largest size. A coupling is the size of eQVzz/h, for the isotope's tabulated quadrupole moment Q (Stone, IAEA, INDC(NDS)-0833, 2021). A site's number counts its element's sites in the structure's order.", "Spin–orbit coupling is left out, which can move the gradients at and beside Hf and Ta. In our tests it moved some heavy elements' by next to nothing, and Bi's in Bi₂Se₃ by over half."], "caution": "Some of these results are doubtful; see the notes after them.", "values": {"sites": {"Hf": {"Vzz_1e21_V_per_m2": -24.8, "asymmetry": 0.46, "isotope": "177Hf", "quadrupole_coupling_size_MHz": 2018, "highest_NQR_line_MHz": 423}, "Ta": {"Vzz_1e21_V_per_m2": -21.9, "asymmetry": 0.99, "isotope": "181Ta", "quadrupole_coupling_size_MHz": 1677, "highest_NQR_line_MHz": 321}, "N1": {"Vzz_1e21_V_per_m2": -2.53, "asymmetry": 0.18, "Vzz_axis": "along b", "isotope": "14N", "quadrupole_coupling_size_MHz": 1.25, "highest_NQR_line_MHz": 0.994}, "N2": {"Vzz_1e21_V_per_m2": 2.11, "asymmetry": 0.5, "Vzz_axis": "along b", "isotope": "14N", "quadrupole_coupling_size_MHz": 1.04, "highest_NQR_line_MHz": 0.912}, "N3": {"Vzz_1e21_V_per_m2": 1.95, "asymmetry": 0.42, "Vzz_axis": "along b", "isotope": "14N", "quadrupole_coupling_size_MHz": 0.965, "highest_NQR_line_MHz": 0.825}}}, "structure": {"cell": {"a": 5.712, "b": 3.074, "c": 12.029}, "sites": [["Hf", "4c", 0.1575, 0.25, 0.2033], ["Ta", "4c", 0.2548, 0.25, 0.9507], ["N", "4c", 0.0304, 0.25, 0.3986], ["N", "4c", 0.1432, 0.25, 0.7844], ["N", "4c", 0.3713, 0.25, 0.5629]], "relaxed_in": "r²SCAN", "starting_structure": "a calculated one from the Alexandria database"}, "ground_state": {"method": "r²SCAN", "program": "dft", "energy_above_hull_meV_per_atom": 68, "magnetic_order": "none"}, "notes_on_the_results": {"notes": ["By Löwdin's projections, N1's p orbital along the axis of Vzz holds 1.46 electrons, and the two across it 1.39 each on average; N2's p orbital along the axis of Vzz holds 1.38 electrons, and the two across it 1.43 each on average; N3's p orbital along the axis of Vzz holds 1.38 electrons, and the two across it 1.43 each on average. These counts move charge from anions to cations, so they compare only between sites with like neighbours, and to about 0.03 electron. In our tests an imbalance of under 0.2 electron followed the gradient poorly.", "Where the asymmetry is near 1, Vzz's sign and axis say little.", "The remaining notes are on the crystal's structure and ground state.", "In r²SCAN, a gap as narrow as this crystal's is often half the real one, or less."]}, "run_times": {"this_property": ["r²SCAN single point with electric field gradients (20 atoms, 180 k-points): 28 s on 4 vCPUs (AMD EPYC).", "r²SCAN single point (20 atoms, 180 k-points): 37 s on 4 vCPUs (AMD EPYC).", "Together these used 4.3 vCPU-minutes."]}}